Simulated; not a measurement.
{"formula": "MgTi2In3", "space_group": "P4/mmm", "property": "orbital make-up of the electronic states", "method": {"name": "r²SCAN, with Löwdin's projections of the states", "program": "our DFT code", "known_error": "In our tests on 61 crystals, our DFT code and VASP agreed within 0.05 eV on a centre and 1 point on a share nine times in ten, but another choice of orbitals often changes a share by 10 to 60% of itself, and typically moves a centre by 0.1 eV, or by 0.3 for an early metal's d and 0.7 for a metal's p."}, "notes": ["Our DFT code projects the states on free atoms' orbitals, made orthogonal by Löwdin's method, and our own script averages over energy, so counts and shares are approximate.", "A shell's centre is the mean energy of the middle 80% of its filled states, over all its element's atoms, and its marks are the means around their 10% and 90% points. Its count includes its share of the bonds, so a formally empty shell has one too.", "Energies are from the Fermi level, and states are counted down to −17 eV. A shell may have gaps between its marks, so its centre is a mean and needn't be a level. Weight in a distant band can pull a mark far out, and the centre too.", "Densities of states are of both spins, and are converged to about 5%, except beside narrow peaks and in dips. Those at the Fermi level are averaged over about 0.1 eV, so beside a steep edge they take in its tail.", "The rest of the states lies in shells that aren't named, such as most elements' outer s, or in no orbital, as between the atoms. Most metals' empty p shells aren't projected on, so their neighbours' counts and shares take in part of that weight.", "These states are calculated without spin–orbit coupling, which would split In 5p."], "caution": "The crystal's structure or ground state is in some doubt; see the notes after the results.", "structure": {"cell": {"a": 3.04, "c": 13.005}, "sites": [["Mg", "1a", 0, 0, 0], ["Ti", "2g", 0, 0, 0.3404], ["In", "1d", 0.5, 0.5, 0.5], ["In", "2h", 0.5, 0.5, 0.1782]], "relaxed_in": "r²SCAN", "starting_structure": "a calculated one from the Alexandria database"}, "values": {"filled_shells": {"Ti 3d": {"electrons_per_atom": 2.9, "centre_eV": -1.25, "lower_mark_eV": -3.8, "upper_mark_eV": -0.2}, "In 5s": {"electrons_per_atom": 1.2, "centre_eV": -6.06, "lower_mark_eV": -8.8, "upper_mark_eV": -2.3}, "In 5p": {"electrons_per_atom": 2.6, "centre_eV": -3.1, "lower_mark_eV": -7.1, "upper_mark_eV": -0.8}}, "states_at_the_fermi_level_per_eV_per_atom": 0.5, "mean_states_per_eV_per_atom_in_ranges_from_the_fermi_level": {"−1.5 to 0 eV": 0.66, "−0.3 to 0 eV": 0.65, "0 to 0.3 eV": 0.43, "0 to 1.5 eV": 0.78}, "shares_at_the_fermi_level_percent": {"Ti 3d": 67, "In 5p": 21, "In 5s": 4, "the rest": 8}, "states_at_the_fermi_level_per_eV_per_atom_of_its_element": {"Ti 3d": 1.01, "In 5s": 0.037, "In 5p": 0.21}}, "ground_state": {"method": "r²SCAN", "program": "our DFT code", "energy_above_hull_meV_per_atom": 44, "magnetic_order": "antiferromagnetic"}, "notes_on_the_results": {"notes": ["Within 1.5 eV of the Fermi level the density of states, per eV and atom and averaged over about 0.1 eV, is highest (1.25) at +1.40 eV. Within 1.5 eV of the Fermi level it is lowest (0.42) at +0.20 eV.", "The remaining notes are on the crystal's structure and ground state.", "Only some starts reach its moments, and DFT often gives such a metal moments that the real one lacks, so this one's may not be real."]}, "run_times": {"this_property": ["Our DFT code, r²SCAN single point with density of states (6 atoms, 432 k-points, 2,420-point k-mesh for the density of states, spin-polarised): 33 s on 16 vCPUs (AMD EPYC)."]}}